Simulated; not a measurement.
{"formula": "FeBO3", "space_group": "R-3c", "property": "the electronic and static permittivities, Born charges and optical vibrations at Γ", "method": {"name": "the dielectric response, starting from the crystal as relaxed in r²SCAN+D4", "program": "our DFT code", "run_in": "r²SCAN+D4, with HSE06's ε∞", "as_run": ["Our DFT code calculated the vibrations at Γ and the Born charges in r²SCAN+D4, from the forces and the Berry phases with atoms moved, for the relaxed crystal, in its magnetic order. Perturbation theory here doesn't take that functional with spin, so the electronic permittivity is HSE06's, on the same structure. In our tests HSE06's electronic permittivity was 5% below the measured one in MnO, and 7 to 25% below PBEsol+U's in four oxides."], "by_quantity": ["birefringence: HSE06, on the structure from r²SCAN+D4, of the electrons alone, at long wavelengths; in size", "electronic permittivity: HSE06, on the structure from r²SCAN+D4", "refractive index: HSE06, on the structure from r²SCAN+D4, of the electrons alone, at long wavelengths"], "in_general": "Perturbation theory gives the electronic permittivity and, except in most magnets, the Born charges. Where it can't take the ground state's functional, another stands in. Harmonic vibrations give the ions' part. Against measurements, r²SCAN's electronic permittivity was typically 5% off (HSE06's 2%), at worst 31% high or 66% low, and the top frequency 3%. Across 120 crystals, r²SCAN's static permittivity was typically 4% off below 20, and 21% above. Our DFT code gives the electrons' response and force constants. A repeat uses VASP. Our own scripts take slopes where runs give only forces or Berry phases, impose symmetry and sum rules, find the modes, and apply Gonze and Lee's formulas."}, "notes": ["Our DFT code calculated the vibrations at Γ and the Born charges in r²SCAN+D4, from the forces and the Berry phases with atoms moved, for the relaxed crystal, in its magnetic order. Perturbation theory here doesn't take that functional with spin, so the electronic permittivity is HSE06's, on the same structure. In our tests HSE06's electronic permittivity was 5% below the measured one in MnO, and 7 to 25% below PBEsol+U's in four oxides."], "values": {"electronic_permittivity": "4.42 (in HSE06, on the structure from r²SCAN+D4)", "static_permittivity": 16.8, "refractive_index": "2.103 (in HSE06, on the structure from r²SCAN+D4)", "birefringence": "0.069 (in HSE06, on the structure from r²SCAN+D4)", "lowest_optical_vibration_at_Γ_in_cm⁻¹": "215 (in r²SCAN+D4)", "highest_vibration_at_Γ_without_the_longitudinal_shift_in_cm⁻¹": "1220 (in r²SCAN+D4)", "highest_vibration_at_Γ_with_the_longitudinal_shift_in_cm⁻¹": 1393}, "structure": {"cell": {"a": 4.618, "c": 14.43}, "sites": [["Fe", "6b", 0, 0, 0], ["B", "6a", 0, 0, 0.25], ["O", "18e", 0.2981, 0, 0.25]], "relaxed_in": "r²SCAN+D4", "starting_structure": "a measured one from the Crystallography Open Database"}, "notes_on_the_results": {"notes": ["Electronic permittivity ε∞, with the ions held: 4.52 in the plane of a and b and 4.23 along c, with a mean of 4.42. Well below the gap and above the vibrations, the mean gives a refractive index of 2.103, and the birefringence is 0.069, with the lower index for a field along c.", "Born charges in e, as means over directions: Fe +4.30, B +2.59 (principal values +0.96, +3.40 and +3.40), O −2.30 (principal values −2.94, −2.82 and −1.13).", "Static permittivity, with the ions free and the cell held: 16.2 in the plane of a and b and 18.1 along c, with a mean of 16.8. Of the 12.4 that the ions add to the mean, 3.81 comes from the vibration at 334 cm⁻¹ (kinetic energy 67% O and 29% Fe), 3.69 from that at 223 cm⁻¹ (47% O and 46% Fe) and 1.50 from that at 215 cm⁻¹ (72% Fe and 26% O). The polar vibrations' mean frequency, weighted by what each adds and taken over inverse squares, is 274 cm⁻¹.", "Optical vibrations at Γ, without the longitudinal shift, run from 215 to 1220 cm⁻¹, and number 27. The lowest one's kinetic energy is 72% Fe and 26% O, and the highest one's 75% B and 25% O. With the field that a long polar wave brings, the highest frequency in any direction is 1393 cm⁻¹, and that vibration's kinetic energy is 69% B and 31% O.", "For comparison, the crystal was relaxed again and calculated wholly in PBEsol, with a U of 3.5 eV on Fe, without dispersion forces. Its volume there is 1.1% larger. That gives a mean electronic permittivity of 5.85 and a static one of 16.6, with the lowest vibration at 211 cm⁻¹."]}, "run_times": {"this_calculation": ["Our DFT code, r²SCAN+D4 finite-difference Γ-point phonons with their ground state (10 atoms, 196 k-points, spin-polarised): 2.7 min on 16 vCPUs (AMD EPYC).", "Our DFT code, r²SCAN+D4 single point with Berry-phase polarisation (10 atoms, 7×7×7 k-mesh, spin-polarised): 25 s on 4 vCPUs (AMD EPYC).", "Our DFT code, r²SCAN+D4 single point with Berry-phase polarisation, 5 runs (10 atoms, 7×7×7 k-mesh, spin-polarised): 21 to 43 s each on 16 vCPUs, summing to 2.5 min.", "Our DFT code, HSE06 single point (10 atoms, 4×4×4 k-mesh, spin-polarised): 13 s on 16 vCPUs (AMD EPYC).", "Our DFT code, HSE06 DFPT permittivity and Born charges with their ground state (10 atoms, 4×4×4 k-mesh, 4×4×4 k-mesh for the field's response in a reduced basis, 3×3×3 k-mesh for the exact exchange in that response, spin-polarised): 8.7 min on 16 vCPUs (AMD EPYC).", "Our DFT code, PBEsol+U single point, 2 runs (10 atoms, spin-polarised): 5 s (100 k-points) and 10 s (448 k-points) on 4 vCPUs (Intel Xeon).", "Our DFT code, PBEsol+U relaxation (10 atoms, 100 k-points, spin-polarised, 8 steps): 10 s on 4 vCPUs (Intel Xeon).", "Our DFT code, PBEsol+U single point with band energies (10 atoms, 448 k-points, bands at 139 k-points, spin-polarised): 6 s on 16 vCPUs (AMD EPYC).", "Our DFT code, PBEsol+U single point with band energies (10 atoms, 448 k-points, bands at 58 k-points, spin-polarised): 22 s on 4 vCPUs (Intel Xeon).", "Our DFT code, PBEsol+U DFPT Γ-point phonons, permittivity and Born charges with their ground state (10 atoms, 196 k-points, 256-point k-mesh for the field's response in a reduced basis, spin-polarised): 5.5 min on 16 vCPUs (AMD EPYC).", "Together these used 5.3 vCPU-hours."]}}